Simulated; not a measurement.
{"formula": "Al2O3", "space_group": "R-3c", "property": "point defect", "of": {"defect": "Na on Al's site"}, "method": {"name": "r²SCAN supercell at one k-point, searched from several starting structures in PBEsol, corrected for its size, and set against HSE06's band edges, with the energies of the states that are stable or nearly so from a larger supercell of 190 atoms", "program": "VASP 6.6.1, with our DFT code for the band edges and the permittivity, and pydefect 0.10.1 for the correction", "known_error": "This sort of defect wasn't checked systematically, but donors' levels deeper than 0.1 eV were 0.4 eV from measured ones on average, and anion vacancies' 0.6 eV, and localised holes were up to 0.8 eV too deep; formation energies were 0.5 eV off for Schottky and Frenkel pairs, nearly all in halides, and a like calculation of neutral oxygen vacancies was 0.8 eV off; those tests had no larger supercell."}, "notes": ["Charges from 0 to −2 were calculated, in a supercell of 80 atoms whose images lie 9.5 Å apart. There, at one mean-value k-point, away from Γ, VASP relaxed 18 defect structures with PBEsol, and then, with r²SCAN, the best at each charge that the defect held. A relaxation stops, often at its first step in the second functional, once it is predicted to gain under 4 meV more in the first or 8 meV in the second, and that gain is counted. One that runs out of steps may have up to 50 meV left. The size correction (after Kumagai and Oba) uses a static permittivity of 9.3 to 11.3 by axis.", "The remaining notes are on the crystal's structure and ground state.", "The gap in r²SCAN is typically 20 to 30% too narrow, by our tests."], "caution": "Some of these results are doubtful; see the notes after them.", "structure": {"cell": {"a": 4.759, "c": 12.995}, "sites": [["Al", "12c", 0, 0, 0.1481], ["O", "18e", 0.3064, 0, 0.25]], "relaxed_in": "r²SCAN", "starting_structure": "a measured one from the Crystallography Open Database"}, "values": {"host_band_gap_eV": 8.09, "stable_charges": [0, -1, -2], "further_charges_may_be_stable": true, "transition_levels": [{"charges": "0/-1", "above_valence_band_eV": null, "below_conduction_band_eV": null}, {"charges": "-1/-2", "above_valence_band_eV": 2.52, "below_conduction_band_eV": 5.57, "kind": "hole localised at the defect"}], "formation_energy_with_fermi_level_at_valence_band_top_eV": {"0": null, "-1": 6.09, "-2": 8.62}, "formation_energy_with_fermi_level_in_mid_gap_eV": 0.52, "growth_for_these_energies": {"favours_the_defect": "most", "chemical_potentials_from_elements_at_0_K_eV": {"Na": -2.44, "Al": -6.62}, "in_equilibrium_with": ["O₂ gas at 1000 K and 1 bar", "solid NaAlO₂ from the Materials Project"]}, "unpaired_electrons": {"-1": 1, "-2": 0}, "capture_of_a_carrier": {"charge_before": -1, "captures": "electron", "zero_phonon_line_eV": 5.57, "relaxation_energy_eV": 1.48, "mean_phonon_energy_meV": 86, "huang_rhys_factor": 17.3, "classical_barrier_to_nonradiative_capture_eV": 2.83, "emission_peak_if_radiative_eV": 4.09, "emission_width_at_300_K_eV": 0.87}}, "ground_state": {"method": "r²SCAN", "program": "our DFT code", "energy_above_hull_meV_per_atom": 0, "magnetic_order": "none"}, "notes_on_the_results": {"notes": ["Aligned by the mean electrostatic potential, HSE06's valence-band top lies 0.89 eV below r²SCAN's, and its conduction-band bottom 0.05 eV above r²SCAN's, whose gap is 7.16 eV with the supercell's settings. Unless it is said below, a deep level stays put while those edges move, so its depth changes by that edge's shift.", "With r²SCAN, VASP also relaxed the states that are stable or nearly so in a larger supercell, of 190 atoms whose images lie 12.7 Å apart, and corrected them likewise. That changed their energies by −0.01 eV at −1 with the hole trapped and −0.13 eV at −2. The results include those changes, while the structures, the relaxation that follows a capture and any other state's energy are the first cell's. Counting from the valence-band top, the first cell alone gave (0/−1) not settled; (−1/−2) at 2.65 eV. A still larger cell might move (−1/−2) and the formation energy by up to as much again, either way.", "The level (0/−1) isn't given: a further hole may well be held like the one before it, but this method can't show how deeply. At the level (−1/−2) the hole is localised on a single O (one with 3 Al and 1 Na neighbours). Its energy is taken from the orbital that it empties, in the distorted cell with that orbital filled, since r²SCAN would spread it out, and moves with the valence-band top from r²SCAN to HSE06. It isn't known whether the defect can turn positive.", "At a charge of −2, it has 6 O at 2.03 to 2.20 Å, where Al had 6 O at 1.86 to 1.97 Å. At a charge of −1 the defect has the localised hole. 66% of its orbital is on one O, with 22% on another O nearby. The first O's 3 bonds to Al, of 1.77 to 1.88 Å, lengthen by between 0.06 and 0.09 Å, and its bond to Na, of 2.03 Å, lengthens by 0.04 Å.", "At a charge of 0 it or the atoms near it can rearrange, but the best such structure that was found misses being stable by 0.41 eV where it comes nearest: it has 6 O at 1.95 to 2.32 Å, where Al had 6 O at 1.86 to 1.97 Å, and lies 0.3 Å off the site, and one O atom has moved 0.9 Å off its site, and two O have formed a bond of 1.54 Å.", "At a charge of −1 the defect can capture an electron from the conduction-band bottom, which frees 5.57 eV. The atoms then move, by 1.3 amu^½ Å in mass-weighted distance, and give 1.48 eV to phonons, so the emission peaks at 4.09 eV. Of that relaxation, 0.48 eV is the correction for the cell's size, mostly for the ions' polarisation beyond it. The motion and its forces are only those within the cell. By the forces that set off that motion, the phonons' mean energy is 86 meV, and so the Huang–Rhys factor is 17. That makes the band 0.84 eV wide at half its height in the cold, and 0.87 eV at 300 K. The two states' parabolas cross 2.8 eV up, which is the classical barrier to capture without light. Any error in HSE06's gap passes into these energies. Stiff modes rule the phonons' mean energy, so the Huang–Rhys factor is a lower bound. In our tests in GaN, this method's emission peaks were 0.15 to 0.9 eV too low.", "These further numbers aren't settled. By r²SCAN's own states, at 0, −1 and −2, without the trapped one, (0/−1) lies 0.43 eV above the valence-band top.", "By this method a hole also traps itself in the perfect crystal, by 0.81 eV, so no more than the rest of its depth binds it to the defect.", "These numbers aren't settled, and are only for information. With the Fermi level at the valence-band top, the formation energy came out at 5.89 eV or less at a charge of 0. A bound isn't a run's energy, but that of the next charge with a weakly bound carrier added.", "O₂ is taken as no richer than at 1000 K and 1 bar, and all else is at 0 K. With the Fermi level less than 3.79 eV below the conduction-band bottom its energy is below zero, so it would form until it had pushed the Fermi level back.", "Only the nearest neighbours are listed, so longer bonds may be left out. HSE06 often makes so wide a gap too narrow, by a few tenths of an eV or, in the widest, by over 2 eV, so levels may lie further from one edge or both than is given, and one just inside the true gap may be missed. The edges' error also passes into the formation energies of charged states, and of those with a shallow or localised carrier.", "The functionals r²SCAN, HSE06 and DD-RSH-CAM agree that this defect can turn negative (an acceptor level), and that it is stable at a charge of 0, −1 and −2. A level counts here however deep it is, and needn't dope the crystal. Further charges may be stable in each. Of the levels that can be compared, (−1/−2) differs most: r²SCAN, HSE06 and DD-RSH-CAM put it 31%, 20% and 30% of the way up their gaps, and differ by 11% of the gap. Levels that aren't settled in r²SCAN are left out of this comparison, and the functionals may differ more on those. These results aren't independent: each hybrid starts from r²SCAN's structures and spins and tries no other charge, and r²SCAN takes HSE06's band edges.", "Across a series of dopants on Al's site in this crystal, r²SCAN, HSE06 and DD-RSH-CAM agree on the trend of the levels that all three give as values. Among 5 dopants, 13 pairs of those levels have the same charges and lie at least 5% of the gap apart in some functional, and all three put 13 of these pairs in the same order. That leaves out any level that one of them doesn't settle, on which they may agree less. On whether a dopant can turn positive, negative, both or neither anywhere in the gap, they agree for 6 of the 6 whose stable charges all three give."]}, "run_times": {"this_property": ["Our DFT code, r²SCAN single point (10 atoms, 100 k-points): 6 s on 4 vCPUs (Intel Xeon).", "Our DFT code, HSE06 single point with band energies (10 atoms, 4×4×4 k-mesh, bands at 1 k-point): 9 s on 16 vCPUs (AMD EPYC).", "Our DFT code, r²SCAN single point with band energies (10 atoms, 6×6×6 k-mesh, bands at 4 k-points): 5 s on 4 vCPUs (Intel Xeon).", "Our DFT code, r²SCAN DFPT Γ-point phonons, permittivity and Born charges with their ground state (10 atoms, 100 k-points, further k-points of its own for the field's response): 9 s on 16 vCPUs (AMD EPYC).", "pydefect, finite-size charge corrections, 19 runs: 2 to 4 s each on 4 vCPUs, summing to 40 s.", "Its runs, timed or not, include those on the perfect crystal, and any on an element, but not those behind its hull of competing phases."]}}